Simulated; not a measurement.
{"formula": "CdBeS2", "space_group": "I-42d", "property": "Seebeck coefficient against doping and temperature", "of": {"carriers": "electrons"}, "method": {"name": "Boltzmann equation at a constant relaxation time, on r²SCAN's bands with spin–orbit coupling", "program": "The DFT code and BoltzTraP2 26.3.1", "known_error": "In our only tests with gaps over 1 eV in r²SCAN, on three oxides and TiCoSb, whose gaps reach 2.2 eV, it fell short of all 14 measured coefficients, typically by a third."}, "notes": ["BoltzTraP2 interpolated the bands from 161 k-points that symmetry leaves distinct, and misses further points near the edges by about 1 meV.", "Each mass is that of one parabolic band with as many electrons and the same conductivity or Seebeck coefficient.", "The values without an axis are for grains of all orientations side by side.", "While one sign of carrier conducts, the coefficient depends on how the relaxation time changes with energy, and not on its length. The second set of values has scattering in proportion to the density of states, which in doped crystals missed measurements by more, nearly always falling short, and sometimes had the wrong sign.", "Doping only moves the Fermi level in the static crystal's bands, which is crude at 10²¹ per cm³. Phonon drag and polarons are left out, and whether the crystal can be so doped or so heated isn't calculated.", "The remaining notes are on the crystal's structure and ground state.", "The gap in r²SCAN is typically 20 to 30% too narrow, by our tests."], "caution": "Some of these results are doubtful; see the notes after them.", "structure": {"cell": {"a": 5.47, "c": 10.183}, "sites": [["Cd", "4a", 0, 0, 0], ["Be", "4b", 0, 0, 0.5], ["S", "8d", 0.3137, 0.25, 0.125]], "relaxed_in": "r²SCAN", "starting_structure": "a calculated one from the Alexandria database"}, "values": {"net_doping_per_cm3": [1e+18, 1e+19, 1e+20, 1e+21], "seebeck_coefficient_microvolt_per_K": {"300 K": [-333, -152, -43, null], "600 K": [-426, -234, -85, null], "900 K": [-484, -289, -124, null]}, "seebeck_coefficient_with_scattering_by_density_of_states_microvolt_per_K": {"300 K": [-281, -110, -18, null], "600 K": [-370, -181, -40, null], "900 K": [-421, -228, -64, null]}, "seebeck_coefficient_by_axis_microvolt_per_K": {"a": {"300 K": [-334, -153, -44, null], "600 K": [-427, -235, -86, null], "900 K": [-486, -291, -127, null]}, "c": {"300 K": [-332, -151, -41, null], "600 K": [-423, -231, -80, null], "900 K": [-478, -284, -118, null]}}, "conductivity_over_relaxation_time_1e18_per_ohm_m_s": {"300 K": [0.094, 0.91, 7.6, null], "600 K": [0.087, 0.85, 7.3, null], "900 K": [0.08, 0.79, 6.9, null]}, "conductivity_over_relaxation_time_by_axis_1e18_per_ohm_m_s": {"a": {"300 K": [0.1, 0.97, 8.2, null], "600 K": [0.093, 0.92, 7.9, null], "900 K": [0.087, 0.85, 7.6, null]}, "c": {"300 K": [0.082, 0.8, 6.3, null], "600 K": [0.075, 0.73, 6.1, null], "900 K": [0.068, 0.67, 5.7, null]}}, "fermi_level_above_the_conduction_band_bottom_eV": {"300 K": [-0.03, 0.05, 0.24, null], "600 K": [-0.13, 0.01, 0.23, null], "900 K": [-0.24, -0.05, 0.2, null]}, "conductivity_mass_in_electron_masses": {"300 K": [0.3, 0.31, 0.37, null], "600 K": [0.32, 0.33, 0.39, null], "900 K": [0.35, 0.36, 0.41, null]}, "seebeck_mass_in_electron_masses": {"300 K": [0.29, 0.29, 0.31, null], "600 K": [0.29, 0.3, 0.32, null], "900 K": [0.31, 0.31, 0.34, null]}, "highest_power_factor_over_relaxation_time_1e10_W_per_m_K2_s": {"300 K": 2.1, "600 K": 5.8, "900 K": 13}, "doping_at_that_power_factor_per_cm3": {"300 K": 1e+19, "600 K": 4e+19, "900 K": 4e+20}, "seebeck_coefficient_at_that_power_factor_microvolt_per_K": {"300 K": -137, "600 K": -134, "900 K": -74}, "with_a_coefficient_of_at_least_100_microvolt_per_K": {"highest_power_factor_over_relaxation_time_1e10_W_per_m_K2_s": {"900 K": 11}, "doping_at_that_power_factor_per_cm3": {"900 K": 2e+20}, "seebeck_coefficient_at_that_power_factor_microvolt_per_K": {"900 K": -101}}, "gap_of_these_bands_eV": 2.96}, "ground_state": {"method": "r²SCAN", "program": "dft", "energy_above_hull_meV_per_atom": 36, "magnetic_order": "none"}, "notes_on_the_results": {"notes": ["The bands have a gap of 2.96 eV, against a gap of 2.97 eV without spin–orbit coupling.", "Within 0.3 eV of their bottom, the conduction bands have minima at Γ (one valley).", "A null Seebeck coefficient at one doping is where the Fermi level would lie over 0.5 eV beyond the gap, which wasn't calculated.", "The highest power factor is sought among the dopings of 10¹⁷ to 10²¹ per cm³ that give the coefficient the carriers' own sign, and leave the Fermi level within 0.5 eV of the gap. At 900 K it is still rising at one of those limits. At 900 K its coefficient is under 100 μV/K in size, so the carriers' own conduction of heat would leave a poor thermoelectric."]}, "run_times": {"this_property": ["r²SCAN+SOC single point with band energies, 3 runs (8 atoms, 75 k-points): from 8 s (bands at 30 k-points) to 17 s (bands at 77 k-points) on 16 vCPUs (AMD EPYC), summing to 41 s.", "BoltzTraP2, band interpolation and Boltzmann transport (8 atoms, 14 bands, 161 irreducible k-points): 7 s on 4 vCPUs (AMD EPYC).", "BoltzTraP2, band interpolation and search for valleys (8 atoms, 14 bands, 161 irreducible k-points): 3 s on 4 vCPUs (AMD EPYC).", "Together these used 12 vCPU-minutes."]}}